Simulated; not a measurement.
{"series": "Capture at the (+1/0) level of Cd_Ga in wurtzite GaN, alone and with a neighbouring defect", "what_changes": "the neighbour", "about": "These values are gathered from the members' own records, and the series may have further members that aren't given here. A pair of members is compared in the methods that have both. The methods disagree on it if two put it in opposite orders, each by more than any stated margin, and it's otherwise too close to tell if one is within that margin. Signs are counted likewise. A percentage is null where the mean size is within the margin. Agreement between methods doesn't show that they're right.", "quantities": [{"quantity": "the level above the valence band, in eV", "methods_and_checks": ["DFT, in supercells of 120 to 224 sites, with the screened hybrid HSE06, r²SCAN with 1/ε∞ of exact exchange (DD-r²SCAN), the middle-range hybrid HISS and plain r²SCAN. Each has its own band edges and its own curves, along the line between the two charges' minima. A small v is a vacancy. HSE06's levels passed their lab check, missing 55 measured ones, mostly in Si, Ge and GaN, by 0.13 eV on average (10% of the gap), while HISS's and r²SCAN's failed it. HSE06's differences within a host missed by 0.14 eV, nearly their own mean size, its only three in oxides were about 0.4 eV too shallow, and no gate oxide or silicon nitride was checked."], "members": [{"member": "Cd_Ga–v_Ga", "note": "Its own record has further notes. The search for starts, in HSE06 or r²SCAN, met a state well under its own lowest Cd_Ga–v_Ga(+1), at this charge or another, in which the host had rearranged further or another defect had formed. That state wasn't taken as a start.", "DD-r²SCAN": 1.35, "HISS": 1.51, "r²SCAN": 0.58}, {"member": "Cd_Ga–v_N", "note": "+1 is never the stable charge.", "r²SCAN": 0.06}, {"member": "Cd_Ga–Li_Ga", "note": "Its own record has further notes. The search for starts, in HSE06 or r²SCAN, met a state well under its own lowest Cd_Ga–Li_Ga(+1), at this charge or another, in which the host had rearranged further or another defect had formed. That state wasn't taken as a start.", "DD-r²SCAN": 0.41, "HISS": 0.53, "r²SCAN": 0.03}, {"member": "Be_Ga–Cd_Ga", "note": "0 is never the stable charge. It's outside the gap in r²SCAN.", "DD-r²SCAN": 0.72, "HISS": 0.89, "r²SCAN": -0.04}, {"member": "B_Ga–Cd_Ga", "note": "Its own record has further notes. It's outside the gap in r²SCAN. The search for starts, in HSE06 or r²SCAN, met a state well under its own lowest B_Ga–Cd_Ga(+1), at this charge or another, in which the host had rearranged further or another defect had formed. That state wasn't taken as a start.", "DD-r²SCAN": 0.26, "r²SCAN": -0.12}, {"member": "Cd_Ga–F_i", "note": "Its own record has further notes. It's outside the gap in r²SCAN. The search for starts, in HSE06 or r²SCAN, met a state well under its own lowest Cd_Ga–F_i(+1), at this charge or another, in which the host had rearranged further or another defect had formed. That state wasn't taken as a start.", "DD-r²SCAN": 0.49, "HISS": 0.49, "r²SCAN": -0.05}, {"member": "Cd_Ga–Si_Ga", "note": "It's outside the gap in r²SCAN.", "DD-r²SCAN": 0.36, "HISS": 0.39, "r²SCAN": -0.12}, {"member": "Cd_Ga–P_N", "note": "+1 is never the stable charge. Its own record has further notes. It's outside the gap in r²SCAN.", "DD-r²SCAN": 0.44, "r²SCAN": -0.35}, {"member": "Cd_Ga–S_N", "note": "It's outside the gap in r²SCAN.", "DD-r²SCAN": 0.3, "HISS": 0.31, "r²SCAN": -0.11}, {"member": "Ca_Ga–Cd_Ga", "note": "Its own record has further notes. It's outside the gap in r²SCAN.", "DD-r²SCAN": 0.26, "HISS": 0.26, "r²SCAN": -0.15}, {"member": "Cd_Ga–Mn_Ga", "DD-r²SCAN": 1.0, "HISS": 0.84, "r²SCAN": 0.79}, {"member": "Cd_Ga–Fe_Ga", "note": "Its own record has further notes.", "DD-r²SCAN": 0.3, "HISS": 0.27, "r²SCAN": 0.02}, {"member": "Cd_Ga–Ga_i", "note": "+1 is never the stable charge. Its own record has further notes.", "DD-r²SCAN": 2.83, "HISS": 2.92, "r²SCAN": 2.07}, {"member": "Cd_Ga–Ge_Ga", "note": "It's outside the gap in r²SCAN.", "DD-r²SCAN": 0.35, "HISS": 0.38, "r²SCAN": -0.12}, {"member": "As_N–Cd_Ga", "DD-r²SCAN": 0.62, "r²SCAN": 0.17}, {"member": "Cd_Ga–Cd_Ga", "note": "Its own record has further notes. It's outside the gap in r²SCAN.", "DD-r²SCAN": 0.3, "HISS": 0.28, "r²SCAN": -0.17}, {"member": "Cd_Ga–Sn_Ga", "note": "It's outside the gap in r²SCAN.", "DD-r²SCAN": 0.36, "HISS": 0.38, "r²SCAN": -0.11}]}, {"quantity": "the mean of the two charges' relaxation energies, in eV", "methods_and_checks": ["DFT, in supercells of 120 to 224 sites, with the screened hybrid HSE06, r²SCAN with 1/ε∞ of exact exchange (DD-r²SCAN), the middle-range hybrid HISS and plain r²SCAN. Each has its own band edges and its own curves, along the line between the two charges' minima. A small v is a vacancy. These missed their lab check: 20 in HSE06, mostly in GaN, were too large by 0.17 eV on average (53% of their mean), as an offset and not a factor, though changes within a host were good to 28%."], "members": [{"member": "Cd_Ga–v_Ga", "note": "Its own record has further notes.", "DD-r²SCAN": 0.66, "r²SCAN": 0.44}, {"member": "Cd_Ga–v_N", "note": "+1 is never the stable charge. r²SCAN's rests on an extended curve.", "HISS": 0.9, "r²SCAN": 0.62}, {"member": "Cd_Ga–Li_Ga", "note": "Its own record has further notes. HSE06's, DD-r²SCAN's and r²SCAN's rest on an extended curve.", "DD-r²SCAN": 0.68, "HISS": 0.79}, {"member": "Be_Ga–Cd_Ga", "note": "0 is never the stable charge. HSE06's, DD-r²SCAN's and r²SCAN's rest on an extended curve.", "HISS": 1.17}, {"member": "B_Ga–Cd_Ga", "note": "Its own record has further notes. HSE06's and DD-r²SCAN's rest on an extended curve.", "DD-r²SCAN": 0.38, "HISS": 0.53, "r²SCAN": 0.17}, {"member": "Cd_Ga–F_i", "note": "Its own record has further notes. r²SCAN's rests on an extended curve.", "HISS": 0.59, "r²SCAN": 0.27}, {"member": "Cd_Ga–Si_Ga", "note": "HSE06's and DD-r²SCAN's rest on an extended curve.", "HISS": 0.61, "r²SCAN": 0.19}, {"member": "Cd_Ga–P_N", "note": "+1 is never the stable charge. Its own record has further notes.", "DD-r²SCAN": 1.7, "HISS": 1.94}, {"member": "Cd_Ga–S_N", "note": "HSE06's and DD-r²SCAN's rest on an extended curve.", "DD-r²SCAN": 0.41, "HISS": 0.56, "r²SCAN": 0.18}, {"member": "Ca_Ga–Cd_Ga", "note": "Its own record has further notes. HSE06's and DD-r²SCAN's rest on an extended curve.", "DD-r²SCAN": 0.37, "HISS": 0.55}, {"member": "Cd_Ga–Mn_Ga", "DD-r²SCAN": 0.68, "HISS": 0.72, "r²SCAN": 0.6}, {"member": "Cd_Ga–Fe_Ga", "note": "Its own record has further notes. HSE06's, DD-r²SCAN's and r²SCAN's rest on an extended curve.", "DD-r²SCAN": 0.41, "HISS": 0.56, "r²SCAN": 0.28}, {"member": "Cd_Ga–Ga_i", "note": "+1 is never the stable charge. Its own record has further notes.", "DD-r²SCAN": 1.06, "HISS": 1.19, "r²SCAN": 0.88}, {"member": "Cd_Ga–Ge_Ga", "note": "HSE06's and DD-r²SCAN's rest on an extended curve.", "DD-r²SCAN": 0.46, "HISS": 0.6, "r²SCAN": 0.19}, {"member": "As_N–Cd_Ga", "DD-r²SCAN": 0.32, "HISS": 0.36, "r²SCAN": 0.27}, {"member": "Cd_Ga–Cd_Ga", "note": "Its own record has further notes. HSE06's and DD-r²SCAN's rest on an extended curve.", "DD-r²SCAN": 0.37, "HISS": 0.52, "r²SCAN": 0.17}, {"member": "Cd_Ga–Sn_Ga", "note": "HSE06's and DD-r²SCAN's rest on an extended curve.", "DD-r²SCAN": 0.46, "HISS": 0.59, "r²SCAN": 0.18}]}, {"quantity": "the classical barrier to capturing an electron, in eV, where the level is in the gap and the curves give one under 2.5", "methods_and_checks": ["DFT, in supercells of 120 to 224 sites, with the screened hybrid HSE06, r²SCAN with 1/ε∞ of exact exchange (DD-r²SCAN), the middle-range hybrid HISS and plain r²SCAN. Each has its own band edges and its own curves, along the line between the two charges' minima. A small v is a vacancy. These missed their lab check: half of 16 in HSE06 were 0.12 to 2.3 eV where the measured activation energy is under 0.09, so a high one doesn't show that the real capture is slow."], "members": [{"member": "Cd_Ga–v_Ga", "note": "Its own record has further notes."}, {"member": "Cd_Ga–v_N", "note": "+1 is never the stable charge."}, {"member": "Cd_Ga–Li_Ga", "note": "Its own record has further notes. HSE06's, DD-r²SCAN's and HISS's rest on an extended curve."}, {"member": "Be_Ga–Cd_Ga", "note": "0 is never the stable charge."}, {"member": "B_Ga–Cd_Ga", "note": "Its own record has further notes. HSE06's is over 2.5."}, {"member": "Cd_Ga–F_i", "note": "Its own record has further notes."}, {"member": "Cd_Ga–Si_Ga"}, {"member": "Cd_Ga–P_N", "note": "+1 is never the stable charge. Its own record has further notes. HSE06's, DD-r²SCAN's and HISS's rest on an extended curve.", "DD-r²SCAN": 0.01, "HISS": 0.01}, {"member": "Cd_Ga–S_N", "note": "HSE06's is over 2.5."}, {"member": "Ca_Ga–Cd_Ga", "note": "Its own record has further notes. HSE06's is over 2.5."}, {"member": "Cd_Ga–Mn_Ga", "note": "HSE06's, DD-r²SCAN's, HISS's and r²SCAN's rest on an extended curve."}, {"member": "Cd_Ga–Fe_Ga", "note": "Its own record has further notes. HSE06's is over 2.5."}, {"member": "Cd_Ga–Ga_i", "note": "+1 is never the stable charge. Its own record has further notes.", "DD-r²SCAN": 0.0, "HISS": 0.0}, {"member": "Cd_Ga–Ge_Ga", "note": "HSE06's is over 2.5."}, {"member": "As_N–Cd_Ga", "note": "HSE06's is over 2.5."}, {"member": "Cd_Ga–Cd_Ga", "note": "Its own record has further notes. HSE06's is over 2.5."}, {"member": "Cd_Ga–Sn_Ga", "note": "HSE06's is over 2.5."}]}, {"quantity": "the classical barrier to capturing a hole, in eV, where the level is in the gap and the curves give one under 2.5", "methods_and_checks": ["DFT, in supercells of 120 to 224 sites, with the screened hybrid HSE06, r²SCAN with 1/ε∞ of exact exchange (DD-r²SCAN), the middle-range hybrid HISS and plain r²SCAN. Each has its own band edges and its own curves, along the line between the two charges' minima. A small v is a vacancy. These missed their lab check: half of 16 in HSE06 were 0.12 to 2.3 eV where the measured activation energy is under 0.09, so a high one doesn't show that the real capture is slow."], "members": [{"member": "Cd_Ga–v_Ga", "note": "Its own record has further notes. HSE06's is not found, as the level stops moving. HISS's rests on an extended curve. In HSE06 the carrier moves to other atoms on the way to the valence band, and the curves follow it.", "r²SCAN": 0.04}, {"member": "Cd_Ga–v_N", "note": "+1 is never the stable charge. DD-r²SCAN's and HISS's rest on an extended curve.", "DD-r²SCAN": 0.01, "HISS": 0.01}, {"member": "Cd_Ga–Li_Ga", "note": "Its own record has further notes. HSE06's, DD-r²SCAN's and r²SCAN's rest on an extended curve.", "DD-r²SCAN": 0.02, "HISS": 0.02}, {"member": "Be_Ga–Cd_Ga", "note": "0 is never the stable charge. DD-r²SCAN's and HISS's rest on an extended curve.", "DD-r²SCAN": 0.02, "HISS": 0.02}, {"member": "B_Ga–Cd_Ga", "note": "Its own record has further notes. HSE06's and DD-r²SCAN's rest on an extended curve.", "DD-r²SCAN": 0.0, "HISS": 0.04}, {"member": "Cd_Ga–F_i", "note": "Its own record has further notes. DD-r²SCAN's rests on an extended curve.", "DD-r²SCAN": 0.0, "HISS": 0.0}, {"member": "Cd_Ga–Si_Ga", "note": "DD-r²SCAN's rests on an extended curve.", "DD-r²SCAN": 0.0, "HISS": 0.01}, {"member": "Cd_Ga–P_N", "note": "+1 is never the stable charge. Its own record has further notes.", "DD-r²SCAN": 0.0, "HISS": 0.01}, {"member": "Cd_Ga–S_N", "note": "HSE06's and DD-r²SCAN's rest on an extended curve.", "DD-r²SCAN": 0.0, "HISS": 0.02}, {"member": "Ca_Ga–Cd_Ga", "note": "Its own record has further notes. DD-r²SCAN's rests on an extended curve.", "DD-r²SCAN": 0.0, "HISS": 0.03}, {"member": "Cd_Ga–Mn_Ga", "DD-r²SCAN": 0.09, "HISS": 0.02, "r²SCAN": 0.03}, {"member": "Cd_Ga–Fe_Ga", "note": "Its own record has further notes. DD-r²SCAN's rests on an extended curve.", "DD-r²SCAN": 0.0, "HISS": 0.03, "r²SCAN": 0.05}, {"member": "Cd_Ga–Ga_i", "note": "+1 is never the stable charge. Its own record has further notes."}, {"member": "Cd_Ga–Ge_Ga", "note": "DD-r²SCAN's rests on an extended curve.", "DD-r²SCAN": 0.0, "HISS": 0.01}, {"member": "As_N–Cd_Ga", "DD-r²SCAN": 0.09, "HISS": 0.06, "r²SCAN": 0.01}, {"member": "Cd_Ga–Cd_Ga", "note": "Its own record has further notes. DD-r²SCAN's rests on an extended curve.", "DD-r²SCAN": 0.0, "HISS": 0.02}, {"member": "Cd_Ga–Sn_Ga", "note": "DD-r²SCAN's rests on an extended curve.", "DD-r²SCAN": 0.0, "HISS": 0.01}]}]}